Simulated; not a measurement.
{"property": "binding energies and charge levels of a defect pair", "host": "monoclinic HfO₂", "formula": "HfO2", "space_group": "P2_1/c", "defect": "Mg on a site of Hf next to N on a site of O", "symbol": "Mg_Hf–N_O", "method": "The defects' values and the gaps are calculated by DFT, and not measured. The main ones are the hybrid HSE06's, with PBE0's and r²SCAN's beside them where those were obtained. The program is the DFT code, a plane-wave PAW code, at 420 eV, with one mean-value k-point in each supercell. In every functional the cell is held at r²SCAN's lattice, and the host's sites and the distances between them are r²SCAN's. At each charge r²SCAN relaxed many starts in the small cell (sites, bonds made or broken, spins and random moves), and the best of those in the main cell. HSE06 then relaxed the best few at the charges that might be stable, with further starts where a carrier might settle on one atom. PBE0, whose gap is wider, relaxed HSE06's lowest states again. Charged cells have Kumagai and Oba's correction (Phys. Rev. B 89, 195205), by our own code, with the static permittivity. Band edges are the perfect crystal's in the same functional, a hybrid's from a coarse mesh plus r²SCAN's change to a fine one, and they aren't shifted to the measured gap. As a check of the size, r²SCAN's lowest structures were relaxed again in the large cell. There is no spin–orbit coupling, dispersion term or vibrational energy. Each run's spin is collinear and fixed. Open shells with no net spin were tried only on dangling bonds in a covalent crystal, or where some moments had turned over by themselves. Holes on separate anions were mostly tried only with parallel spins, so their net spin is undecided.", "known_error": "Against 60 measured levels of pairs, most of them in Si and none a deep one in an oxide, this method's HSE06 missed by 0.09 eV on average and by at most 0.42, so close levels or spins may be in the wrong order, and 14 of the 60 came out metastable or at or beyond a band's edge. Against 18 measured binding energies HSE06 missed by 0.21 eV on average and by at most 0.74, nearly always binding too strongly. Other functionals' values weren't checked against measurements. Levels in wide-gap oxides and nitrides are probably less sure, since they move with the share of exact exchange. The large cell moved about 95% of r²SCAN's levels and bindings by 0.09 eV or less, though it tends to move a layered host's further. Searching 61 defects again, with three times the random moves, found a lower state in HSE06 for 5 of them, by 0.2 to 0.5 eV, and at 7 of 183 stable charges.", "definitions": "The two parts are nearest neighbours of their kinds of site, except where an atom has left its site and joins them, and an interstitial lies beside its partner or on an atom beside it. A binding energy is the separate parts' energy less the pair's, so it's positive where they attract. At a fixed charge the parts share it in the cheapest way that their counted states allow, which may leave a hole (h⁺) or an electron (e⁻) to the crystal. At a given Fermi level each has its own stable charge, and electrons come and go at that level. A neutral defect is the lowest of its neutral state and its charged ones with their carriers given to the crystal, at the band's edge or self-trapped. Each charge has the lowest sites, shape and spin that were found for it, so a level may join states on unlike sites. Levels are thermodynamic. Stable charges, structures and unlabelled values are HSE06's. A level at or just beyond an edge is of a localised state, and may lie inside the real gap, above all where HSE06's is too narrow. Another functional's values are for the same charges, from its own valence band, and may lie outside its own gap. They're left out where no such state was obtained in it, or its lowest isn't counted. A state isn't counted if a carrier has over 30% of its weight spread on the far half of the atoms, so shallow, hydrogen-like levels are missing, and such a donor or acceptor shows as charged across the gap. Nor is one in which the host breaks down at an extreme charge, by joining its anions with more holes than the parts bring or by further atoms leaving their sites, though most that have a milder charge's shape do count, as do most pairs with v_O at +2. Such states weren't searched in full. A state's energy is its cell's less the perfect cell's, with its electrons exchanged at the valence band's top and no reservoir for its atoms. Its nearest atoms are in Å from its middle. An atom's moment is the spin in its share of the cell, which can be a neighbour's dangling bond's. A small v is a vacancy.", "notes_with_values_in_HSE06_unless_they_name_another_method": ["Some of these results are doubtful; see the notes after them."], "band_gap_eV": {"HSE06": 5.69, "PBE0": 6.45, "r2SCAN": 4.59}, "binding_energies": {"at_fixed_charge": [{"reaction": "Mg_Hf(+1) + N_O(+4) → Mg_Hf–N_O(+5)", "binding_eV": {"HSE06": 1.94, "PBE0": 1.92}}, {"reaction": "Mg_Hf(0) + N_O(+3) → Mg_Hf–N_O(+3)", "binding_eV": {"HSE06": 3.32, "PBE0": 3.32, "r2SCAN": 3.32, "r2SCAN_in_the_large_cell": 3.31}}, {"reaction": "Mg_Hf(0) + N_O(+2) → Mg_Hf–N_O(+2)", "binding_eV": {"HSE06": 3.39, "PBE0": 3.38, "r2SCAN": 3.28, "r2SCAN_in_the_large_cell": 3.24}}, {"reaction": "Mg_Hf(-2) + N_O(+3) → Mg_Hf–N_O(+1)", "binding_eV": {"HSE06": 2.83, "PBE0": 2.83, "r2SCAN": 2.73, "r2SCAN_in_the_large_cell": 2.72}}, {"reaction": "Mg_Hf(-2) + N_O(+2) → Mg_Hf–N_O(0)", "binding_eV": {"HSE06": 1.82, "PBE0": 1.82, "r2SCAN": 1.74, "r2SCAN_in_the_large_cell": 1.73}}, {"reaction": "Mg_Hf(-2) + N_O(-1) → Mg_Hf–N_O(-3)", "binding_eV": {"HSE06": -0.75, "PBE0": -0.75, "r2SCAN": -0.71, "r2SCAN_in_the_large_cell": -0.75}}], "by_fermi_level_in_HSE06": [{"fermi_level": "the host's own trapped hole's", "reaction": "Mg_Hf(+2) + N_O(+6) + 3 e⁻ → Mg_Hf–N_O(+5)", "doubt": "Undecided, since in HSE06 it would move by -0.7 eV with the rearranged states that aren't counted.", "binding_eV": {"HSE06": 1.35}}, {"fermi_level": "mid-gap", "reaction": "Mg_Hf(-2) + N_O(-1) → Mg_Hf–N_O(-3)", "binding_eV": {"HSE06": -0.75}}, {"fermi_level": "the conduction band's bottom", "reaction": "Mg_Hf(-2) + N_O(-1) → Mg_Hf–N_O(-3)", "binding_eV": {"HSE06": -0.75}}], "between_neutral_defects_in_HSE06": {"binding_eV": {"HSE06": 2.74}, "with_their_carriers_in_the_crystal": []}, "further_apart_in_r2SCAN": {"charge": -3, "about": "Some pairings beyond nearest neighbours, on the nearest pair's kinds of site, each relaxed once at its spin, with no search. A negative energy means that it's bound more strongly.", "pairings": [{"sites_apart_Å": 3.84, "energy_above_the_nearest_pair_eV": {"r2SCAN": -0.41}}, {"sites_apart_Å": 4.02, "energy_above_the_nearest_pair_eV": {"r2SCAN": -0.34}}, {"sites_apart_Å": 4.24, "energy_above_the_nearest_pair_eV": {"r2SCAN": -0.41}}, {"sites_apart_Å": 4.36, "energy_above_the_nearest_pair_eV": {"r2SCAN": -0.44}}, {"sites_apart_Å": 4.45, "energy_above_the_nearest_pair_eV": {"r2SCAN": -0.38}}, {"sites_apart_Å": 4.49, "energy_above_the_nearest_pair_eV": {"r2SCAN": -0.31}}, {"sites_apart_Å": 4.6, "energy_above_the_nearest_pair_eV": {"r2SCAN": -0.4}}, {"sites_apart_Å": 4.92, "energy_above_the_nearest_pair_eV": {"r2SCAN": -0.45}}]}}, "stable_charges_in_HSE06": [5, 3, 2, 1, 0, -3], "charge_transition_levels": [{"transition": "(+5/+3)", "above_valence_band_eV": {"HSE06": 0.27, "PBE0": 0.64, "r2SCAN": -0.56, "r2SCAN_in_the_large_cell": -0.55}, "below_conduction_band_in_HSE06_eV": 5.42}, {"transition": "(+3/+2)", "above_valence_band_eV": {"HSE06": 1.14, "PBE0": 1.51, "r2SCAN": 0.39, "r2SCAN_in_the_large_cell": 0.41}, "below_conduction_band_in_HSE06_eV": 4.55}, {"transition": "(+2/+1)", "above_valence_band_eV": {"HSE06": 1.99, "PBE0": 2.38, "r2SCAN": 1.15, "r2SCAN_in_the_large_cell": 1.15}, "below_conduction_band_in_HSE06_eV": 3.69}, {"transition": "(+1/0)", "above_valence_band_eV": {"HSE06": 2.22, "PBE0": 2.59, "r2SCAN": 1.34, "r2SCAN_in_the_large_cell": 1.32}, "below_conduction_band_in_HSE06_eV": 3.47}, {"transition": "(0/-3)", "above_valence_band_eV": {"HSE06": 2.57, "PBE0": 2.96, "r2SCAN": 1.75, "r2SCAN_in_the_large_cell": 1.76}, "below_conduction_band_in_HSE06_eV": 3.12}], "levels_of_metastable_charges_between": [{"transition": "(+5/+4)", "above_valence_band_eV": {"HSE06": 0.83}, "below_conduction_band_in_HSE06_eV": 4.86}, {"transition": "(0/-1)", "above_valence_band_eV": {"HSE06": 2.67, "r2SCAN": 1.86}, "below_conduction_band_in_HSE06_eV": 3.02}, {"transition": "(-1/-2)", "above_valence_band_eV": {"HSE06": 2.49, "r2SCAN": 1.55}, "below_conduction_band_in_HSE06_eV": 3.2}, {"transition": "(-2/-3)", "above_valence_band_eV": {"HSE06": 2.55, "PBE0": 2.95, "r2SCAN": 1.84, "r2SCAN_in_the_large_cell": 1.87}, "below_conduction_band_in_HSE06_eV": 3.14}], "parts_alone": {"Mg_Hf": {"stable_charges_in_HSE06": [2, 1, 0, -2], "charge_transition_levels": [{"transition": "(+2/+1)", "above_valence_band_eV": {"HSE06": 0.16, "PBE0": 0.54}, "below_conduction_band_in_HSE06_eV": 5.53}, {"transition": "(+1/0)", "above_valence_band_eV": {"HSE06": 0.61, "PBE0": 0.99}, "below_conduction_band_in_HSE06_eV": 5.08}, {"transition": "(0/-2)", "above_valence_band_eV": {"HSE06": 1.32, "PBE0": 1.7, "r2SCAN": 0.48, "r2SCAN_in_the_large_cell": 0.48}, "below_conduction_band_in_HSE06_eV": 4.37}], "levels_of_metastable_charges_between": [{"transition": "(0/-1)", "above_valence_band_eV": {"HSE06": 1.61, "PBE0": 1.99, "r2SCAN": 0.58, "r2SCAN_in_the_large_cell": 0.6}, "below_conduction_band_in_HSE06_eV": 4.08}, {"transition": "(-1/-2)", "above_valence_band_eV": {"HSE06": 1.03, "PBE0": 1.42, "r2SCAN": 0.37, "r2SCAN_in_the_large_cell": 0.36}, "below_conduction_band_in_HSE06_eV": 4.66}]}, "N_O": {"stable_charges_in_HSE06": [6, 5, 4, 2, -1], "charge_transition_levels": [{"transition": "(+6/+5)", "above_valence_band_eV": {"HSE06": 0.22, "PBE0": 0.6, "r2SCAN": -0.72, "r2SCAN_in_the_large_cell": -0.7}, "below_conduction_band_in_HSE06_eV": 5.47}, {"transition": "(+5/+4)", "above_valence_band_eV": {"HSE06": 0.53, "PBE0": 0.91, "r2SCAN": -0.15, "r2SCAN_in_the_large_cell": -0.15}, "below_conduction_band_in_HSE06_eV": 5.15}, {"transition": "(+4/+2)", "above_valence_band_eV": {"HSE06": 1.26, "PBE0": 1.64, "r2SCAN": 0.43, "r2SCAN_in_the_large_cell": 0.42}, "below_conduction_band_in_HSE06_eV": 4.43}, {"transition": "(+2/-1)", "above_valence_band_eV": {"HSE06": 1.71, "PBE0": 2.1, "r2SCAN": 0.93, "r2SCAN_in_the_large_cell": 0.94}, "below_conduction_band_in_HSE06_eV": 3.97}], "levels_of_metastable_charges_between": [{"transition": "(+4/+3)", "above_valence_band_eV": {"HSE06": 1.31, "PBE0": 1.7, "r2SCAN": 0.51, "r2SCAN_in_the_large_cell": 0.51}, "below_conduction_band_in_HSE06_eV": 4.37}, {"transition": "(+3/+2)", "above_valence_band_eV": {"HSE06": 1.21, "PBE0": 1.58, "r2SCAN": 0.35, "r2SCAN_in_the_large_cell": 0.33}, "below_conduction_band_in_HSE06_eV": 4.48}, {"transition": "(+2/+1)", "above_valence_band_eV": {"HSE06": 1.81, "PBE0": 2.2, "r2SCAN": 1.09, "r2SCAN_in_the_large_cell": 1.09}, "below_conduction_band_in_HSE06_eV": 3.87}, {"transition": "(+1/0)", "above_valence_band_eV": {"HSE06": 1.75, "PBE0": 2.12, "r2SCAN": 0.8, "r2SCAN_in_the_large_cell": 0.82}, "below_conduction_band_in_HSE06_eV": 3.94}, {"transition": "(0/-1)", "above_valence_band_eV": {"HSE06": 1.58, "PBE0": 1.98, "r2SCAN": 0.89, "r2SCAN_in_the_large_cell": 0.9}, "below_conduction_band_in_HSE06_eV": 4.11}]}}, "states": [{"method": "HSE06", "charge": 5, "stable_for_fermi_levels_eV": [0.0, 0.27], "net_spin_μB": 0, "structure": "One O lies between the sites, with 1 N at 1.22 Å, 3 O at 2.14 to 2.58 Å and 1 Hf at 2.41 Å. One N lies between the sites, with 3 O at 1.22 to 1.24 Å and 1 Hf at 2.77 Å. One Mg lies between the sites, with 6 O at 1.94 to 2.32 Å and 1 Hf at 2.79 Å. A 7-fold site of Hf is empty, 1.34 Å from the O, 1.19 Å from the N and 1.59 Å from the Mg. A 4-fold site of O is empty, 1.67 Å from the O, 2.03 Å from the N and 3.43 Å from the Mg. A 4-fold site of O is empty, 1.19 Å from the O, 2.11 Å from the N and 3.57 Å from the Mg. Of the host's other atoms, these have drawn apart: Hf–O from 2.04 to 3.09 Å.", "energy_eV": {"HSE06": 13982.901}, "of_which_Kumagai_Oba_correction_eV": 1.093, "nearest_atoms": ["O -0.53 0.18 0.43", "N 0.66 0.11 0.69", "Mg 1.17 -0.14 -1.88", "O 1.41 -0.70 0.14", "O 1.17 0.83 1.57", "O 1.65 1.62 -1.22", "O -0.29 -1.44 -1.99", "O 2.45 -1.57 -2.48", "O -0.97 -3.55 0.53", "O 1.97 0.67 -3.69", "O -0.73 3.41 0.70", "Hf -1.76 2.70 -1.08", "O -2.77 -1.01 -0.05", "O -0.69 1.21 -2.20", "Hf 0.11 -3.01 2.29", "Hf -2.40 -0.37 1.84", "Hf -1.83 -2.51 -1.08", "O -1.04 -1.39 3.19", "O -1.51 1.17 3.02", "Hf -0.02 2.54 2.42", "O 1.73 -1.74 2.42", "Hf 3.13 -0.34 1.86", "Hf 0.88 2.34 -3.10", "O -3.42 1.54 -1.20", "O -3.91 0.78 1.41"], "next_state_found": {"method": "HSE06", "higher_by_eV": {"HSE06": 0.05}, "net_spin_μB": 0, "structure": "One Mg lies 0.65 Å from a 7-fold site of Hf, with 5 O at 1.91 to 2.10 Å and 1 N at 2.42 Å. One N lies between the sites, with 4 O at 1.35 to 1.36 Å, 2 Hf at 2.40 to 2.73 Å and 1 Mg at 2.42 Å. A 3-fold site of O is empty, 2.42 Å from the Mg and 3.48 Å from the N. Those two atoms are 2.42 Å apart. Of the host's other atoms, these have drawn apart: Hf–O from 2.14 to 2.82 Å and Hf–O from 2.04 to 2.94 Å."}}, {"method": "HSE06", "charge": 4, "stable_for_fermi_levels_eV": null, "net_spin_μB": 1, "structure": "One N lies between the sites, with 3 O at 1.30 to 1.31 Å, 1 Mg at 2.47 Å and 1 Hf at 2.73 Å. One Mg lies between the sites, with 6 O at 1.93 to 2.37 Å, 1 N at 2.47 Å and 1 Hf at 2.82 Å. A 7-fold site of Hf is empty, 1.15 Å from the N and 1.54 Å from the Mg. A 4-fold site of O is empty, 2.30 Å from the N and 3.54 Å from the Mg. The two empty sites are 2.16 Å apart. Those two atoms are 2.47 Å apart. Of the host's other atoms, these have drawn apart: Hf–O from 2.04 to 2.75 Å. Its largest moments, in μB, are 0.48 on N, 0.16 on O, 0.15 on O and 0.15 on O.", "energy_eV": {"HSE06": 13983.732}, "of_which_Kumagai_Oba_correction_eV": 0.514}, {"method": "HSE06", "charge": 3, "stable_for_fermi_levels_eV": [0.27, 1.14], "net_spin_μB": 0, "structure": "One Mg lies between the sites, with 5 O at 1.94 to 2.30 Å, 1 N at 2.06 Å and 1 Hf at 2.81 Å. One N lies 0.97 Å from a 7-fold site of Hf, with 2 O at 1.22 to 1.25 Å, 1 Mg at 2.06 Å and 1 Hf at 2.71 Å. A 3-fold site of O is empty, 2.87 Å from the Mg and 1.93 Å from the N. Those two atoms are 2.06 Å apart.", "energy_eV": {"HSE06": 13983.439}, "of_which_Kumagai_Oba_correction_eV": 0.206, "nearest_atoms": ["Mg -1.40 -0.63 -0.07", "N 0.51 -0.39 0.66", "O 1.40 -1.20 0.44", "O 0.67 0.23 1.74", "O -1.05 -2.03 -1.37", "O -1.93 0.73 1.22", "O -1.38 0.63 -1.56", "O -1.44 -2.07 1.36", "Hf 2.83 2.19 -0.29", "Hf 0.05 1.71 -2.62", "O -3.52 -1.44 0.30", "O 1.82 2.63 -2.06", "O 1.41 3.45 0.43", "Hf 2.45 -0.98 2.45", "O 1.29 0.17 -3.15", "Hf -2.54 -3.18 -0.35", "Hf -2.96 -0.92 2.36", "O -0.90 3.21 -1.31", "O 3.24 0.63 1.09", "O 3.67 0.57 -1.50"], "next_state_found": {"method": "HSE06", "higher_by_eV": {"HSE06": 0.1}, "net_spin_μB": 0, "structure": "One Mg lies between the sites, with 5 O at 1.93 to 2.32 Å, 1 N at 2.05 Å and 1 Hf at 2.79 Å. One N lies between the sites, with 2 O at 1.22 to 1.25 Å and 1 Mg at 2.05 Å. A 7-fold site of Hf is empty, 1.11 Å from the Mg and 1.04 Å from the N. A 3-fold site of O is empty, 2.98 Å from the Mg and 2.03 Å from the N. The two empty sites are 2.05 Å apart. Those two atoms are 2.05 Å apart."}}, {"method": "HSE06", "charge": 2, "stable_for_fermi_levels_eV": [1.14, 1.99], "net_spin_μB": 1, "structure": "One Mg lies 0.83 Å from a 7-fold site of Hf, with 4 O at 1.92 to 2.01 Å and 1 N at 2.03 Å. One N lies between the sites, with 2 O at 1.30 to 1.35 Å, 1 Mg at 2.03 Å and 1 Hf at 2.61 Å. A 3-fold site of O is empty, 2.71 Å from the Mg and 1.66 Å from the N. Those two atoms are 2.03 Å apart. Its largest moments, in μB, are 0.55 on N, 0.21 on O and 0.13 on O.", "energy_eV": {"HSE06": 13984.58}, "of_which_Kumagai_Oba_correction_eV": -0.046, "nearest_atoms": ["Mg -1.47 0.09 -0.29", "N 0.41 0.72 0.18", "O 0.64 1.68 -0.66", "O 0.35 1.17 1.46", "O -1.44 -1.28 -1.64", "O -2.27 1.44 0.91", "O -1.83 -1.33 1.06", "O -1.82 1.34 -1.82", "O 3.08 -1.27 0.92", "Hf 2.33 -2.49 -0.71", "Hf 1.92 -0.13 2.14", "O 1.42 -1.54 -2.32", "O 0.60 -1.55 2.63", "O 2.92 1.41 0.83", "O -4.00 -0.76 0.07", "O 0.50 -3.31 -0.80", "Hf -2.94 -2.39 -0.61"], "next_state_found": {"method": "HSE06", "higher_by_eV": {"HSE06": 0.09}, "net_spin_μB": 1, "structure": "One Mg lies 0.56 Å from a 7-fold site of Hf, with 5 O at 1.95 to 2.15 Å and 1 N at 2.20 Å. One N lies between the sites, with 2 O at 1.34 to 1.35 Å, 1 Mg at 2.20 Å and 2 Hf at 2.49 to 2.71 Å. A 3-fold site of O is empty, 2.47 Å from the Mg and 1.14 Å from the N. Those two atoms are 2.20 Å apart. Of the host's other atoms, these have drawn apart: Hf–O from 2.04 to 2.80 Å. Its largest moments, in μB, are 0.57 on N, 0.20 on O and 0.15 on O."}}, {"method": "HSE06", "charge": 1, "stable_for_fermi_levels_eV": [1.99, 2.22], "net_spin_μB": 0, "structure": "One Mg lies 0.69 Å from a 7-fold site of Hf, with 4 O at 1.95 to 2.03 Å and 1 N at 1.97 Å. One N lies between the sites, with 2 O at 1.41 to 1.45 Å, 1 Mg at 1.97 Å and 1 Hf at 2.30 Å. A 3-fold site of O is empty, 2.59 Å from the Mg and 1.46 Å from the N. Those two atoms are 1.97 Å apart.", "energy_eV": {"HSE06": 13986.572}, "of_which_Kumagai_Oba_correction_eV": -0.124, "nearest_atoms": ["Mg -1.41 0.17 -0.30", "N 0.44 0.59 0.23", "O 0.67 1.62 -0.70", "O 0.18 1.19 1.53", "O -1.52 -1.22 -1.67", "O -2.38 1.48 0.87", "O -1.90 1.39 -1.85", "O -1.93 -1.28 1.02", "Hf 1.77 -0.02 2.01", "Hf 2.25 -2.41 -0.73", "O 3.04 -1.22 0.88", "O 1.35 -1.50 -2.37", "O 0.52 -1.52 2.59", "O 2.89 1.49 0.81", "O 0.41 -3.25 -0.82", "O -4.14 -0.74 0.06", "Hf -3.01 -2.32 -0.64"], "next_state_found": {"method": "HSE06", "higher_by_eV": {"HSE06": 0.15}, "net_spin_μB": 2, "structure": "One Mg lies 0.43 Å from a 7-fold site of Hf, with 6 O at 2.01 to 2.33 Å and 1 N at 2.23 Å. One N lies between the sites, with 1 O at 1.25 Å, 1 Mg at 2.23 Å and 2 Hf at 2.79 to 2.88 Å. A 3-fold site of O is empty, 2.36 Å from the Mg and 1.20 Å from the N. Those two atoms are 2.23 Å apart. Its largest moments, in μB, are 1.32 on N and 0.47 on O."}}, {"method": "HSE06", "charge": 0, "stable_for_fermi_levels_eV": [2.22, 2.57], "net_spin_μB": 1, "structure": "One Mg lies on a 7-fold site of Hf, with 6 O at 2.00 to 2.28 Å and 1 N at 2.37 Å. One N lies 0.74 Å from a 3-fold site of O, with 1 O at 1.36 Å, 2 Hf at 2.21 to 2.25 Å and 1 Mg at 2.37 Å. Those two atoms are 2.37 Å apart. Of the host's other atoms, these have drawn apart: Hf–O from 2.14 to 3.05 Å. Its largest moments, in μB, are 0.70 on N and 0.18 on O.", "energy_eV": {"HSE06": 13988.788}, "of_which_Kumagai_Oba_correction_eV": 0, "nearest_atoms": ["Mg -0.59 -0.69 -0.76", "N 0.59 0.69 0.76", "O 0.65 1.05 -0.55", "O -1.20 -1.98 -2.16", "O 1.22 -1.57 -0.37", "O -1.62 -2.03 0.51", "Hf -0.99 1.76 1.89", "Hf 2.03 -0.91 1.40", "O -1.51 0.63 -2.35", "O -2.04 0.67 0.35", "O 0.75 2.87 2.23", "O 3.17 0.68 0.27", "O 2.64 0.58 2.86", "O -0.10 0.91 3.62"], "next_state_found": {"method": "HSE06", "higher_by_eV": {"HSE06": 0.19}, "net_spin_μB": 1, "structure": "One Mg lies on a 7-fold site of Hf, with 6 O at 2.01 to 2.35 Å and 1 N at 2.10 Å. One N lies 0.82 Å from a 3-fold site of O, with 1 O at 1.40 Å, 1 Mg at 2.10 Å and 1 Hf at 2.23 Å. Those two atoms are 2.10 Å apart. Its largest moments, in μB, are 0.80 on N and 0.10 on O."}}, {"method": "HSE06", "charge": -1, "stable_for_fermi_levels_eV": null, "net_spin_μB": 0, "structure": "One Mg lies on a 7-fold site of Hf, with 6 O at 2.02 to 2.35 Å. One N lies between the sites, with 1 O at 1.50 Å and 3 Hf at 2.12 to 2.42 Å. A 3-fold site of O is empty, 2.32 Å from the Mg and 1.29 Å from the N. Those two atoms are 3.41 Å apart.", "energy_eV": {"HSE06": 13991.455}, "of_which_Kumagai_Oba_correction_eV": 0.277}, {"method": "HSE06", "charge": -2, "stable_for_fermi_levels_eV": null, "net_spin_μB": 1, "structure": "One Mg lies on a 7-fold site of Hf, with 6 O at 1.99 to 2.27 Å. One N lies on a 4-fold site of O, with 3 Hf at 2.11 to 2.16 Å, 4 O at 2.61 to 2.73 Å and 1 Mg at 2.62 Å. Those two atoms are 2.62 Å apart. Its largest moments, in μB, are 0.81 on N.", "energy_eV": {"HSE06": 13993.942}, "of_which_Kumagai_Oba_correction_eV": 0.769}, {"method": "HSE06", "charge": -3, "stable_for_fermi_levels_eV": [2.57, 5.69], "net_spin_μB": 0, "structure": "One N lies on a 4-fold site of O, with 3 Hf at 2.05 to 2.11 Å, 1 Mg at 2.20 Å and 2 O at 2.57 to 2.61 Å. One Mg lies on a 7-fold site of Hf, with 6 O at 2.02 to 2.55 Å and 1 N at 2.20 Å. Those two atoms are 2.20 Å apart.", "energy_eV": {"HSE06": 13996.493}, "of_which_Kumagai_Oba_correction_eV": 1.405, "nearest_atoms": ["N -0.59 -0.75 0.55", "Mg 0.59 0.75 -0.55", "O 2.33 -0.25 -0.35", "Hf 0.07 -2.13 1.91", "Hf -2.04 0.40 1.46", "Hf -1.62 -1.67 -1.04", "O 1.68 2.37 -1.38", "O 1.31 1.54 1.30", "O -0.12 -0.63 -2.15", "O -1.10 2.04 0.39", "O -0.71 1.97 -2.37", "O -2.94 -0.26 -0.37", "O -1.06 -3.30 0.31", "O -0.98 -0.63 3.22", "O 1.83 -1.10 2.27"], "next_state_found": {"method": "HSE06", "higher_by_eV": {"HSE06": 0.06}, "net_spin_μB": 0, "structure": "One Mg lies on a 7-fold site of Hf, with 6 O at 2.02 to 2.57 Å and 1 N at 2.17 Å. One N lies on a 4-fold site of O, with 3 Hf at 2.07 to 2.12 Å, 1 Mg at 2.17 Å and 2 O at 2.56 to 2.68 Å. Those two atoms are 2.17 Å apart."}}], "search": {"charges_tried": [-5, -4, -3, -2, -1, 0, 1, 2, 3, 4, 5, 6, 7], "r2SCAN_relaxations_in_the_small_cell": 798, "r2SCAN_relaxations_in_the_main_cell": 84, "HSE06_relaxations": 53}, "host_crystal": {"lattice": "relaxed in r²SCAN", "primitive_cell_Å": ["5.1140 0.0000 -0.0063", "0.0000 5.1815 0.0000", "-0.8642 0.0000 5.2243"], "atoms_Å": ["Hf 0.8923 0.2168 1.5230", "Hf 3.3574 4.9648 3.6950", "Hf 3.7896 2.8075 1.0828", "Hf 0.4602 2.3740 4.1351", "O -0.1845 3.8465 2.7241", "O 4.4343 1.3350 2.4938", "O 4.0022 1.2557 5.1060", "O 0.2476 3.9258 0.1120", "O 1.6318 0.8613 3.4243", "O 2.6180 4.3202 1.7937", "O 2.1859 3.4521 4.4058", "O 2.0639 1.7294 0.8121"], "static_permittivity_in_r2SCAN_xx_yy_zz": [19.8, 18.3, 15.0], "supercells": {"small": {"atoms": 96, "nearest_image_Å": 10.6}, "main": {"atoms": 144, "nearest_image_Å": 12.4, "matrix": [[-1, 2, -1], [1, 2, 1], [2, -1, -1]], "k_point": [0.23, -0.23, -0.208]}, "large": {"atoms": 288, "nearest_image_Å": 15.9}}}, "notes_on_the_results": {"notes_with_values_in_HSE06_unless_they_name_another_method": ["Mg_Hf–N_O(+5) has more of the host's atoms off their sites than at -3, so its further carriers may be held by the rearranged host as much as by the defect.", "Mg_Hf–N_O(+5) fits a point charge poorly, so its correction may be off by 0.3 eV, by a rough estimate.", "Mg_Hf–N_O(+3) has rearranged so that the N lies 0.97 Å from a site of Hf, so its binding and levels aren't those of a plain pair on nearest sites.", "Mg_Hf–N_O(+7) has a state in which atoms of the host have joined or left their sites, which isn't counted, whether the host or a guest holds the further holes. It would lie under the less positive charges for a Fermi level below 0.17 eV.", "Mg_Hf(+2) has more bonds between the host's anions than at -2, so its further holes may be held by the rearranged host as much as by the defect.", "Mg_Hf(+1) has more bonds between the host's anions than at -2, so its further holes may be held by the rearranged host as much as by the defect.", "Mg_Hf(+1) has a state in which atoms of the host have joined or left their sites to take the further holes, which isn't counted. It would lie under the less positive charges for a Fermi level below 0.79 eV. The state that is given lies 0.19 eV above it.", "Mg_Hf(+2) has a state in which atoms of the host have joined or left their sites to take the further holes, which isn't counted. It would lie under the less positive charges for a Fermi level below 0.81 eV. The state that is given lies 0.86 eV above it.", "N_O(+6) has more of the host's atoms off their sites than at -1, so its further carriers may be held by the rearranged host as much as by the defect.", "N_O(+6) has a charge correction of 3.3 eV, so its energy is less sure.", "N_O(+6) fits a point charge poorly, so its correction may be off by 0.2 eV, by a rough estimate.", "N_O(+5) fits a point charge poorly, so its correction may be off by 0.2 eV, by a rough estimate.", "N_O(+3) has more of the host's atoms off their sites than at -1, so its further carriers may be held by the rearranged host as much as by the defect.", "In HSE06 the host traps a hole by itself, 0.10 eV from the band's edge, so a further one that a defect holds no more than 0.05 eV deeper isn't counted."]}, "run_times": ["search of many r²SCAN relaxations, four at a time, in the small cell, 16 runs (96 atoms): 1,734 to 5,050 s each on 16 vCPUs (AMD EPYC).", "r²SCAN relaxation, in the main cell, 93 runs: 79 to 605 s each on 8 vCPUs (AMD EPYC, Intel Xeon).", "HSE06 band edges, in the primitive cell (12 atoms): 17 s on 32 vCPUs (AMD EPYC).", "r²SCAN band edges, in the primitive cell, 2 runs (12 atoms): 8 to 42 s each on 32 vCPUs (AMD EPYC).", "HSE06 relaxation, in the main cell, 54 runs: 7 to 28 s each on one H100.", "r²SCAN relaxation, in the large cell: 94 s on 32 vCPUs (AMD EPYC).", "r²SCAN relaxation, in the large cell, 7 runs: 7 to 18 s each on one H100.", "PBE0 relaxation, in the main cell, 8 runs: 7 to 17 s each on one H100.", "PBE0 band edges, in the primitive cell (12 atoms): 15 s on 32 vCPUs (AMD EPYC)."]}